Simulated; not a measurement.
{"formula": "NaPbBi", "space_group": "Cmc2_1", "property": "electric field gradients and quadrupole couplings", "method": {"name": "r²SCAN+rVV10", "program": "dft", "known_error": "In our tests on 74 crystals, 83 quadrupole couplings of various elements lay typically 10% from the measured ones, and within 25% four times in five, though small ones can be far off."}, "notes": ["The gradients are for atoms at rest. Vzz is the tensor's principal value of largest size. A coupling is the size of eQVzz/h, for the isotope's tabulated quadrupole moment Q (Stone, IAEA, INDC(NDS)-0833, 2021, and for Bi arXiv:2503.19488). The gradients are calculated with harder PAW data than usual, which can change the gradients at elements other than Bi by about a tenth.", "Spin–orbit coupling is left out, which can move the gradients at and beside Pb and Bi. In our tests it moved some heavy elements' by next to nothing, and Bi's in Bi₂Se₃ by over half."], "caution": "Some of these results are doubtful; see the notes after them.", "values": {"sites": {"Na": {"Vzz_1e21_V_per_m2": 0.32, "asymmetry": 0.1, "isotope": "23Na", "quadrupole_coupling_size_MHz": 0.806, "highest_NQR_line_MHz": 0.404}, "Pb": {"Vzz_1e21_V_per_m2": 7.25, "asymmetry": 0.4}, "Bi": {"Vzz_1e21_V_per_m2": 18.7, "asymmetry": 0.12, "Vzz_axis": "at 88° to its shortest bond (to Pb)", "isotope": "209Bi", "quadrupole_coupling_size_MHz": 191, "highest_NQR_line_MHz": 31.8}}}, "structure": {"cell": {"a": 4.925, "b": 10.453, "c": 7.375}, "sites": [["Na", "4a", 0, 0.0332, 0], ["Pb", "4a", 0, 0.3354, 0.2156], ["Bi", "4a", 0, 0.3498, 0.7916]], "relaxed_in": "r²SCAN+rVV10", "starting_structure": "a calculated one from the Alexandria database"}, "ground_state": {"method": "r²SCAN+rVV10", "program": "dft", "energy_above_hull_meV_per_atom": 1, "magnetic_order": "none"}, "notes_on_the_results": {"notes": ["Among the atoms of Bi, Vzz lies along 2 different directions.", "By Löwdin's projections, Bi's p orbital along the axis of Vzz holds 1.12 electrons, and the two across it 1.20 each on average. These counts move charge from anions to cations, so they compare only between sites with like neighbours, and to about 0.03 electron. In our tests an imbalance of under 0.2 electron followed the gradient poorly.", "At Na and Pb, a coarser mesh of k-points may change the gradient by up to a quarter, or by 0.04 × 10²¹ V/m² where it is small.", "The remaining notes are on the crystal's structure and ground state.", "Learned potentials relaxed some other structures of this formula and put them higher, and DFT didn't calculate them, so one may still be lower."]}, "run_times": {"this_property": ["r²SCAN+rVV10 single point with electric field gradients, 2 runs (6 atoms, 800 eV cutoff): 57 s (1,120 k-points) and 86 s (2,240 k-points) on 16 vCPUs (Intel Xeon).", "r²SCAN+rVV10 single point (6 atoms, 480 k-points): 39 s on 4 vCPUs (Intel Xeon).", "Together these used 41 vCPU-minutes."]}}